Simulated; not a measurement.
{"material": "amorphous Hf₅₁Sr₃₀Zr₁₉ oxide", "nominal_atomic_percent": {"Hf": 18.89, "O": 62.96, "Sr": 11.11, "Zr": 7.04}, "how_its_cells_were_made": "The learned potential PET-MAD-S 1.6 cooled 6 melts of about 100 atoms (starting temperature 4400 to 4500 K) at 96 to 290 K/ps, with its pressure corrected to DFT's, to 45% of their starting temperature, and then to 300 K in a few ps. VASP, in r²SCAN+rVV10 without spin, then relaxed each glass's atoms and volume at 0 K. Springs kept the hot anions from pairing. So fast a quench leaves more disorder than a real glass has, and the composition may really crystallise or unmix.", "cell": "Number 4 of 6. One cell's values scatter about the glass's.", "atoms_in_the_cell": {"Hf": 19, "O": 63, "Sr": 11, "Zr": 7}, "structure": {"method": "A learned potential's quench, last relaxed in r²SCAN+rVV10 by our DFT code.", "cubic_cell_side_angstrom": 11.225, "positions_angstrom": {"Hf": [[2.87, 3.58, 5.63], [4.66, 7.83, 1.1], [2.14, 4.63, 8.45], [4.13, 8.91, 4.27], [1.24, 2.57, 2.31], [1.61, 0.79, 5.02], [4.78, 6.78, 9.02], [3.59, 1.26, 10.96], [8.22, 1.66, 3.54], [10.78, 2.03, 8.78], [7.51, 1.2, 6.62], [9.49, 4.73, 2.98], [5.59, 3.17, 8.51], [6.97, 2.26, 0.54], [10.08, 0.44, 0.4], [10.2, 8.07, 1.24], [9.45, 6.86, 5.6], [4.22, 4.48, 0.46], [6.74, 8.72, 6.52]], "O": [[1.54, 4.82, 6.56], [3.01, 7.42, 4.76], [10.56, 8.22, 6.52], [6.2, 6.68, 1.92], [7.03, 3.16, 9.99], [5.87, 1.25, 7.9], [8.0, 0.32, 0.0], [9.77, 3.74, 8.64], [0.03, 10.81, 4.48], [7.71, 6.84, 6.86], [8.95, 11.2, 2.37], [5.6, 6.15, 10.84], [2.39, 1.06, 3.07], [8.97, 8.21, 10.83], [1.66, 10.22, 7.67], [0.73, 5.76, 9.49], [1.93, 0.27, 0.18], [10.82, 8.43, 3.16], [8.66, 0.26, 5.0], [9.8, 5.61, 7.06], [2.82, 3.06, 1.08], [9.01, 6.16, 1.44], [8.34, 8.79, 2.21], [0.57, 6.92, 0.9], [5.78, 9.25, 2.8], [6.75, 2.05, 4.86], [10.93, 0.02, 9.5], [6.33, 8.83, 0.2], [3.28, 5.29, 10.06], [1.33, 2.93, 9.06], [8.4, 5.86, 9.88], [3.73, 8.04, 10.53], [3.85, 3.72, 7.44], [4.08, 4.25, 4.33], [0.03, 4.24, 2.08], [5.93, 5.25, 8.26], [10.91, 9.84, 0.7], [5.6, 3.42, 1.41], [2.74, 10.25, 4.91], [5.68, 8.38, 8.23], [9.23, 1.46, 7.5], [1.06, 8.44, 9.76], [5.35, 9.88, 5.68], [1.28, 2.92, 4.36], [3.09, 6.65, 8.06], [8.39, 3.02, 1.77], [8.32, 8.63, 4.92], [7.64, 10.34, 7.33], [10.24, 2.18, 10.71], [5.77, 7.5, 4.91], [3.39, 1.67, 5.58], [6.65, 0.97, 2.39], [3.57, 0.01, 9.44], [7.24, 3.37, 7.12], [5.36, 0.6, 0.32], [4.34, 2.95, 10.12], [10.62, 5.72, 4.34], [3.33, 8.69, 2.3], [3.34, 6.14, 1.27], [8.04, 5.89, 4.12], [11.11, 1.25, 1.9], [9.28, 3.2, 4.22], [0.62, 1.47, 6.68]], "Sr": [[1.61, 6.35, 3.14], [10.4, 10.63, 6.97], [3.91, 11.14, 7.08], [6.28, 10.5, 9.5], [1.76, 8.0, 6.64], [10.31, 4.53, 10.95], [1.48, 10.23, 2.3], [10.71, 3.61, 6.03], [6.03, 5.06, 5.51], [10.2, 7.45, 8.86], [4.7, 1.98, 3.39]], "Zr": [[1.57, 10.36, 9.62], [9.59, 9.94, 3.85], [7.04, 10.37, 1.55], [7.1, 7.58, 3.44], [8.18, 4.91, 8.13], [1.97, 6.88, 10.66], [7.52, 6.9, 0.15]]}}, "density": {"method": "The volume that VASP's r²SCAN+rVV10 gave after the learned potential's quench.", "known_error": "It was 4% from the measured density (root mean square) in 45 oxide glasses and dense films.", "g_per_cm3": 7.05}, "thermal_conductivity": {"method": "Calculated by the harmonic theory of Allen and Feldman, in r²SCAN+rVV10 without spin, by our plane-wave PAW DFT code. That relaxed the cell's atoms again at its volume, to 0.003 eV/Å, and found its force constants by perturbation theory, at 500 eV and Γ. They were interpolated to 4×4×4 wavevectors, with the long-ranged forces of the Born charges. A mode's diffusivity sums its couplings to the others by the heat flux, and we gave that sum's delta function a Gaussian's standard deviation of 1 meV, which is four spacings of the lower half of the modes. The modes have Bose–Einstein statistics, and the structure is frozen at every temperature. Anharmonicity, the long free paths of sound waves, any electrons' heat and a film's interfaces are left out.", "known_error": "It usually reads low, and it failed its check on films. For about 55 bulk oxide glasses at room temperature, it gave a median 0.8 of the measured value, and 0.65 to 1.1 for eight in ten. About a quarter of those were measured as diffusivities, which we multiplied by our own heat capacities. For 19 oxide and nitride films the median was 0.8 too, but that range was 0.5 to 1.6, and it predicted the changes between one laboratory's films no better than assuming none. In–Zn and In–Ga–Zn oxides read 0.45 to 0.75, and no oxide of Hf or Zr could be checked. Other temperatures are nearly unchecked, and the cold values can be much lower still, as Si₃N₄'s was at 100 K.", "at_300_k_w_per_m_k": 0.744, "along_x_y_and_z_at_300_k_w_per_m_k": [0.739, 0.714, 0.778], "by_temperature_w_per_m_k": {"100 K": 0.399, "150 K": 0.534, "200 K": 0.63, "250 K": 0.697, "300 K": 0.744, "400 K": 0.8, "500 K": 0.831, "600 K": 0.849}}, "dielectric_response": {"method": "Perturbation theory in r²SCAN+rVV10 by our DFT code, on a shifted 2×2×2 mesh, with the ions' part from the harmonic modes at Γ. One soft mode can dominate that part in a cell.", "known_error": "These weren't themselves checked against measurements. In 356 oxide cells both constants were a median 2% above those of a method in VASP, whose static constant erred by about 25% against measured oxides. That one was 1.6 to 1.8 times too high for five of nine films with much La or Zr, and only 0.4 to 0.6 of the four highest measured constants, those of Nb₂O₅, SrTa₂O₆, LaLuO₃ and a bismuth borate.", "electronic_dielectric_constant": 3.93, "static_dielectric_constant": 16.1, "mean_born_charges_e": {"Hf": 4.72, "O": -2.41, "Sr": 2.55, "Zr": 4.83}}, "notes_on_the_results": {"remarks": ["1 of the 6 melts showed Bragg peaks at first, and ended amorphous only when cooled again, faster."]}, "run_times": ["r²SCAN+rVV10 relaxation, perturbation theory with a field and Allen–Feldman sums in our DFT code (100 atoms): 771 s on 16 vCPUs (AMD EPYC)."]}